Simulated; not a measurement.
{"formula": "Mg2Pd5Au", "space_group": "I4/mmm", "property": "optical response and colour of a metal", "method": {"name": "r²SCAN", "program": "dft", "known_error": "In our tests on 21 metals, its reflectance near 633 nm missed the measured one by 4 percentage points in the median, but by 19 to 28 in copper, TiN and AuAl₂, and in an earlier test by 38 in VN."}, "notes": ["The spectrum is that of independent particles, without local fields or spin–orbit coupling. The free electrons' damping isn't calculated, but taken as 0.1 eV. The transitions between bands are smeared by 0.1 eV, and their lifetimes, which would smooth peaks and dips, are left out.", "A reflectance is a flat surface's at normal incidence, and the colour is that of its mirror reflection in daylight. They and ε are means over polarisations. The film is free-standing and has that mean ε, and the sunlight is AM1.5G. The sphere is far smaller than the wavelength, and a value for a range is a mean over photon energy.", "The lowest plasmon is taken as the first energy at which ε₁ rises through zero with an ε₂ under 2, or under 5 if that zero is sharp."], "values": {"unscreened_plasma_energy_of_free_electrons_eV": 5.29, "least_unscreened_plasma_energy_over_polarisations_eV": 5.23, "polarisation_of_plasmon_and_onset": "none, as they are those of the mean ε", "lowest_plasmon_eV": null, "interband_onset_eV": null, "reflectance_percent": {"450 nm": 59, "550 nm": 55, "633 nm": 57, "650 nm": 57}, "permittivity_at_633_nm": {"ε1": -4.8, "ε2": 18}, "interband_ε2": {"0.5 eV": 75, "0.75 eV": 36, "1 eV": 22, "1.25 eV": 16, "1.5 eV": 16, "2 eV": 17, "3 eV": 9.6, "5 eV": 4.8}, "plasmonic_quality_−ε1/ε2_at_633_nm": 0.28, "colour_CIELAB": {"L*": 80, "a*": 2, "b*": -2, "C*": 2}, "sunlight_absorbed_by_an_opaque_piece_percent": 34, "daylight_through_a_10_nm_film_percent": 26, "width_of_hyperbolic_range_eV": 0.0, "absorption_of_a_small_sphere_in_water_um2_per_um3": {"400 to 700 nm": 19, "700 to 1350 nm": 6.2}, "mean_interband_ε2_from_800_to_2500_nm": 28}, "structure": {"cell": {"a": 5.638, "c": 7.807}, "sites": [["Mg", "4c", 0, 0.5, 0], ["Pd", "2a", 0, 0, 0], ["Pd", "8f", 0.25, 0.25, 0.25], ["Au", "2b", 0, 0, 0.5]], "relaxed_in": "r²SCAN", "starting_structure": "a calculated one from the Alexandria database"}, "ground_state": {"method": "r²SCAN", "program": "dft", "energy_above_hull_meV_per_atom": 13, "magnetic_order": "none"}, "notes_on_the_results": {"notes": ["The free electrons' plasma energy is 5.29 eV (5.2 across c and 5.4 along c). The mean ε₁ first rises through zero at 7.17 eV, but with an ε₂ of 2.7 that is too damped to count as a plasmon. With such a loss a zero counts only if its width is under a fifth of its energy, and this one's width is more than that energy. The mean ε has no plasmon up to 24 eV.", "The mean ε₂ of the transitions between bands is already over 1 at 0.3 eV, the lowest energy that is looked at, so no onset is given.", "At 633 nm, depending on the polarisation, it reflects 56% across c and 60% along c, a contrast of 4 points.", "The absorption of a small sphere of it in water has no strong, clear peak between 0.5 and 5 eV, but rises to 100 μm² per μm³ by 5 eV. The sphere's plasmon needs ε₁ near −3.5 and a small ε₂."]}, "run_times": {"this_property": ["r²SCAN single point with independent-particle optics (8 atoms, 8×8×8 k-mesh, 129 bands, k·p interpolation between the k-points): 87 s on 4 vCPUs (AMD EPYC)."]}}